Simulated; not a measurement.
{"material": "amorphous In₆₉Sn₁₉W₇Mg₅ oxide", "nominal_atomic_percent": {"In": 25.79, "Mg": 1.87, "O": 62.62, "Sn": 7.1, "W": 2.62}, "how_its_cells_were_made": "The learned potential PET-MAD-S 1.6 cooled 6 melts of about 101 atoms (starting temperature 3200 to 3500 K) at 73 to 670 K/ps, with its pressure corrected to DFT's, to 45% of their starting temperature, and then to 300 K in a few ps. VASP, in r²SCAN+rVV10 without spin, then relaxed each glass's atoms and volume at 0 K. Springs kept the hot anions from pairing. So fast a quench leaves more disorder than a real glass has, and the composition may really crystallise or unmix.", "cell": "Number 2 of 6. One cell's values scatter about the glass's.", "atoms_in_the_cell": {"In": 26, "Mg": 2, "O": 61, "Sn": 7, "W": 2}, "structure": {"method": "A learned potential's quench, last relaxed in r²SCAN+rVV10 by our DFT code.", "cubic_cell_side_angstrom": 11.044, "positions_angstrom": {"In": [[7.84, 3.98, 2.0], [1.5, 10.87, 6.79], [9.63, 6.17, 5.26], [3.16, 8.46, 4.04], [6.94, 8.46, 8.74], [0.88, 8.72, 1.12], [3.43, 1.17, 9.27], [3.67, 2.39, 6.38], [9.84, 9.37, 7.23], [6.33, 7.09, 4.24], [6.49, 1.2, 7.47], [10.86, 9.12, 4.18], [3.11, 11.02, 1.23], [5.79, 4.91, 10.72], [0.4, 5.73, 2.25], [6.0, 9.53, 1.26], [1.13, 7.24, 7.7], [9.82, 0.75, 1.34], [4.52, 0.58, 3.95], [3.8, 8.63, 9.66], [4.28, 6.12, 7.3], [9.06, 2.86, 5.71], [6.06, 4.01, 4.82], [0.7, 3.51, 7.98], [9.15, 2.53, 9.42], [9.46, 5.87, 10.03]], "Mg": [[3.76, 5.25, 2.34], [9.04, 9.52, 10.67]], "O": [[0.2, 5.44, 4.24], [5.98, 3.13, 0.81], [8.46, 2.26, 0.97], [4.78, 2.21, 8.19], [10.68, 10.55, 5.71], [5.72, 8.5, 10.49], [2.92, 6.8, 9.0], [7.86, 3.29, 3.95], [4.9, 0.53, 6.0], [3.93, 5.5, 0.4], [10.6, 1.41, 10.47], [8.12, 9.11, 5.17], [7.73, 10.7, 0.67], [5.35, 5.41, 3.45], [4.65, 2.59, 4.49], [8.84, 7.64, 0.01], [8.12, 0.85, 5.79], [2.9, 9.85, 5.61], [7.04, 5.7, 1.14], [10.31, 7.75, 2.64], [6.61, 0.07, 3.5], [10.53, 10.02, 0.67], [10.63, 3.96, 9.87], [2.62, 9.38, 0.12], [3.51, 10.31, 8.35], [2.66, 7.12, 6.15], [10.61, 7.82, 5.95], [1.53, 9.38, 3.05], [1.99, 1.4, 5.18], [9.02, 4.79, 6.58], [1.49, 4.33, 1.06], [0.84, 5.21, 6.84], [0.76, 9.29, 8.02], [0.47, 1.88, 2.02], [2.0, 1.69, 7.71], [3.47, 4.47, 6.21], [6.43, 10.15, 7.51], [7.97, 4.36, 9.54], [7.05, 8.31, 2.54], [5.55, 5.23, 8.7], [9.58, 5.28, 1.38], [6.19, 5.8, 6.1], [9.46, 10.84, 3.3], [8.71, 9.61, 8.82], [2.41, 1.42, 10.97], [7.4, 1.43, 9.36], [5.04, 0.29, 0.24], [2.15, 3.78, 9.55], [10.8, 2.56, 4.46], [0.36, 6.48, 9.51], [1.53, 6.85, 0.93], [5.07, 8.52, 4.99], [2.18, 3.81, 3.72], [8.15, 6.8, 8.3], [4.98, 8.02, 7.85], [4.33, 9.89, 2.62], [2.65, 6.46, 3.49], [8.2, 6.24, 3.79], [6.99, 3.15, 6.72], [10.06, 2.34, 7.51], [2.82, 1.22, 2.83]], "Sn": [[7.31, 5.03, 7.69], [8.47, 7.02, 1.87], [2.01, 5.44, 5.16], [4.64, 9.65, 6.68], [2.12, 5.62, 10.48], [0.92, 2.76, 11.04], [6.73, 1.39, 0.19]], "W": [[8.07, 10.72, 4.44], [1.35, 2.22, 3.69]]}}, "density": {"method": "The volume that VASP's r²SCAN+rVV10 gave after the learned potential's quench.", "known_error": "It was 4% from the measured density (root mean square) in 45 oxide glasses and dense films.", "g_per_cm3": 6.42}, "thermal_conductivity": {"method": "Calculated by the harmonic theory of Allen and Feldman, in r²SCAN+rVV10 without spin, by our plane-wave PAW DFT code. That relaxed the cell's atoms again at its volume, to 0.003 eV/Å, and found its force constants by perturbation theory, at 500 eV and Γ. They were interpolated to 4×4×4 wavevectors, with the long-ranged forces of the Born charges. A mode's diffusivity sums its couplings to the others by the heat flux, and we gave that sum's delta function a Gaussian's standard deviation of 1 meV, which is four spacings of the lower half of the modes. The modes have Bose–Einstein statistics, and the structure is frozen at every temperature. Anharmonicity, the long free paths of sound waves, any electrons' heat and a film's interfaces are left out.", "known_error": "It usually reads low, and it failed its check on films. For about 55 bulk oxide glasses at room temperature, it gave a median 0.8 of the measured value, and 0.65 to 1.1 for eight in ten. About a quarter of those were measured as diffusivities, which we multiplied by our own heat capacities. For 19 oxide and nitride films the median was 0.8 too, but that range was 0.5 to 1.6, and it predicted the changes between one laboratory's films no better than assuming none. In–Zn and In–Ga–Zn oxides read 0.45 to 0.75, and no oxide of Hf or Zr could be checked. Other temperatures are nearly unchecked, and the cold values can be much lower still, as Si₃N₄'s was at 100 K.", "at_300_k_w_per_m_k": 0.696, "along_x_y_and_z_at_300_k_w_per_m_k": [0.702, 0.642, 0.744], "by_temperature_w_per_m_k": {"100 K": 0.412, "150 K": 0.526, "200 K": 0.605, "250 K": 0.659, "300 K": 0.696, "400 K": 0.742, "500 K": 0.767, "600 K": 0.782}}, "dielectric_response": {"method": "Perturbation theory in r²SCAN+rVV10 by our DFT code, on a shifted 2×2×2 mesh, with the ions' part from the harmonic modes at Γ. One soft mode can dominate that part in a cell.", "known_error": "These weren't themselves checked against measurements. In 356 oxide cells both constants were a median 2% above those of a method in VASP, whose static constant erred by about 25% against measured oxides. That one was 1.6 to 1.8 times too high for five of nine films with much La or Zr, and only 0.4 to 0.6 of the four highest measured constants, those of Nb₂O₅, SrTa₂O₆, LaLuO₃ and a bismuth borate.", "electronic_dielectric_constant": 4.17, "static_dielectric_constant": 15.1, "mean_born_charges_e": {"In": 3.24, "Mg": 2.14, "O": -2.07, "Sn": 3.92, "W": 5.03}}, "notes_on_the_results": {"remarks": ["3 of the 6 melts showed Bragg peaks at first, and ended amorphous only when cooled again, faster."]}, "run_times": ["r²SCAN+rVV10 relaxation, perturbation theory with a field and Allen–Feldman sums in our DFT code (98 atoms): 735 s on 16 vCPUs (AMD EPYC)."]}